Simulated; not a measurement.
{"formula": "CsPb(HF2)3", "space_group": "R-3", "property": "spin–orbit splittings at the band edges", "method": {"name": "r²SCAN with spin–orbit coupling", "program": "dft", "known_error": "In our tests on 11 semiconductors with no atom heavier than tellurium, r²SCAN's split-off energies were typically 5% under the measured ones (in Carrier and Wei, arXiv:cond-mat/0403409), while its gaps are usually too narrow, and its spin splittings have had only one test against measurement (Sakano et al., arXiv:1205.3005)."}, "notes": ["The bands, and so the gap, were made self-consistent with spin–orbit coupling, with no atom moved.", "The crystal has an inversion, which with time reversal keeps every level twofold, so no band's spins are split.", "Coordinates of k are in the reciprocal axes of the conventional cell.", "The remaining notes are on the crystal's structure and ground state.", "Without spin–orbit coupling, the gap in r²SCAN of a halide of Tl or Pb is typically about 10% too narrow.", "With spin–orbit coupling a gap in r²SCAN is usually too narrow, so it needn't be nearer the real one than the gap without."], "values": {"r²SCAN_gap_without_the_coupling_eV": 5.8, "r²SCAN_gap_with_the_coupling_eV": 4.94, "valence_top_at": "zone-boundary point k = (0, 1, 0.5)", "conduction_bottom_at": "zone-boundary point k = (0, 1, 0.5)", "valence_spin_splitting_meV": 0, "valence_spin_splitting_coefficient_α_eV_Å": 0, "conduction_spin_splitting_meV": 0, "conduction_spin_splitting_coefficient_α_eV_Å": 0}, "structure": {"cell": {"a": 8.159, "c": 8.879}, "sites": [["Cs", "3a", 0, 0, 0], ["Pb", "3b", 0, 0, 0.5], ["H", "9e", 0.5, 0, 0], ["F", "18f", 0.01, 0.231, 0.3151]], "relaxed_in": "r²SCAN", "starting_structure": "a calculated one from the Alexandria database"}, "ground_state": {"method": "r²SCAN", "program": "dft", "energy_above_hull_meV_per_atom": 56, "magnetic_order": "none"}, "notes_on_the_results": {"notes": ["Without the coupling, the conduction edge at the zone-boundary point k = (0.5, 0, 0.5) has three levels within 2.05 eV. With it, the second pair of levels there lies 1.65 eV higher than the first, and the third 2.80 eV higher. The closest fit to one threefold level has a split-off energy of 1.63 eV. That doesn't count as a value, since levels so far apart may be unrelated, and fit by chance.", "Without the coupling, the valence edge isn't a threefold level that lies clear of the other bands, so it gets no split-off energy."]}, "run_times": {"this_property": ["r²SCAN+SOC single point with band energies (11 atoms, 54 k-points, with a search for the band edges over many further k-points): 7 s on 16 vCPUs (Intel Xeon)."]}}